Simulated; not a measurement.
{"formula": "Cs3BaPb2Cl9", "space_group": "P-3m1", "property": "refractive index and optical absorption", "method": {"name": "r²SCAN+rVV10 by independent particles, moved to HSE06's gap, without excitons, local fields, phonons or spin–orbit coupling", "program": "dft", "known_error": "In our tests on 54 crystals with direct gaps over 1.2 eV, it missed the refractive index measured below the gap by 3% on average, while Abbe numbers were about a quarter too high, and absorption near the edge was often only half the measured."}, "notes": ["If p, d or f levels of Pb form a band edge, spin–orbit coupling mixes them, which can shrink the spread between polarisations.", "The onsets share the error of HSE06's gap. In our tests on ten halides of Tl or Pb, HSE06 without spin–orbit coupling missed the measured gap by 0.3 eV on average, either way.", "In our tests on five halides of Tl or Pb, HSE06's gap with the coupling was 0.4 to 1.0 eV narrower than the measured one.", "The remaining notes are on the crystal's structure and ground state.", "Without spin–orbit coupling, the gap in r²SCAN+rVV10 of a halide of Tl or Pb is typically about 10% too narrow.", "With spin–orbit coupling a gap in r²SCAN+rVV10 is usually too narrow, so it needn't be nearer the real one than the gap without."], "caution": "Some of these results are doubtful; see the notes after them.", "values": {"refractive_index_at_long_wavelengths": 1.76, "electronic_permittivity": 3.09, "refractive_index_at_589_nm": 1.81, "refractive_index_at_589_nm_by_polarisation": {"across c": 1.8, "along c": 1.81}, "birefringence_at_long_wavelengths": 0.008, "birefringence_at_589_nm": 0.009, "abbe_number": 22, "onset_of_direct_absorption_at_1_per_μm_eV": 4.25, "onset_above_band_gap_eV": 0.08, "onset_of_direct_absorption_at_10_per_μm_eV": 4.58, "direct_absorption_at_589_nm_per_μm": 0, "efficiency_of_an_ideal_solar_cell_0.5_μm_thick_by_direct_absorption_percent": 0.0}, "structure": {"cell": {"a": 7.955, "c": 10.396}, "sites": [["Cs", "1a", 0, 0, 0], ["Cs", "2d", "1/3", "2/3", 0.2718], ["Ba", "1b", 0, 0, 0.5], ["Pb", "2d", "1/3", "2/3", 0.8351], ["Cl", "3e", 0.5, 0, 0], ["Cl", "6i", 0.1628, 0.8372, 0.6892]], "relaxed_in": "r²SCAN+rVV10", "starting_structure": "a calculated one from the Alexandria database"}, "ground_state": {"method": "r²SCAN+rVV10", "program": "dft", "energy_above_hull_meV_per_atom": 64, "magnetic_order": "none"}, "notes_on_the_results": {"notes": ["Every transition is moved up by 0.46 eV, which makes the least direct gap 4.17 eV, as in HSE06. That is also its band gap.", "The transition across r²SCAN+rVV10's least direct gap, at Γ, is allowed: its Kane energy 2|p|²/m is 2.12 eV, as a mean over polarisations (0.00 across c and 6.4 along c).", "Some polarisation reaches 1 per μm at 4.18 eV, and at 4.33 eV all of them do, a spread of 0.15 eV. By axis, it is first reached at 4.33 eV across c and 4.18 eV along c.", "Up to 11 eV, the mean ε₂, smoothed by 0.1 eV, has 5 peaks, of which the lowest in energy and the most prominent are 2.5 at 5.1 eV, 2.4 at 5.8 eV, 3.4 at 6.7 eV and 3.2 at 7.7 eV.", "Spin–orbit coupling, which is left out, narrows the least direct gap by 0.98 eV, and may move the onsets by as much. A solar cell's efficiency could be far from this one."]}, "run_times": {"this_property": ["HSE06 single point with band energies (15 atoms, 18 k-points, bands at 1 k-point): 23 s on 16 vCPUs (Intel Xeon).", "r²SCAN+rVV10 single point with independent-particle optics (15 atoms, 36 k-points, 165 bands, k·p interpolation between the k-points): 61 s on 4 vCPUs (Intel Xeon).", "r²SCAN+rVV10 single point with independent-particle optics (15 atoms, 36 k-points, 1 k-point for the optics, 49 empty bands): 49 s on 4 vCPUs (Intel Xeon).", "Together these used 13 vCPU-minutes."]}}